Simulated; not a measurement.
{"material": "amorphous SiO₂/largely crystalline HfO₂ with an oxide layer of 75% P and 25% Zr", "family": "dipole layers between amorphous silica and largely crystalline hafnia", "design": {"dopant": "Zr", "codopant": "P", "share": 75}, "added_cations_1e14_per_cm2": {"P": 5.44, "Zr": 1.81}, "method": "Learned potentials made this structure. NEP89 quenched the two films, and PET-MAD relaxed them, and then, with every mass set to 25 u, melted the middle of the stack at 5000 K, held it at 3200 K for 4.5 ps, cooled it to 1400 K in 9 ps and then to 100 K, and relaxed it. r²SCAN at 500 eV (PAW, Γ point, dipole correction) then relaxed it for up to 12 steps, towards 0.12 eV/Å. Atoms tagged 0 stayed where the potentials put them, and those tagged 2 moved as one body. The undoped stacks' and crystalline oxides' values were calculated beforehand in the DFT code, with the same PAW files. A threshold shift is the vacuum step of a blank, which is the same stack with a layer of HfO₂, less this stack's. In trials with P alone, no chain of bonds joined the silica to the hafnia in 3 of 16 cells. The shift of such a cell is that of two separate faces with the oxide between them, and not of a bonded gate stack.", "check_against_measurements": "This method missed its check: for six elements, differences between mean shifts were 0.32 V off, where 0.25 was allowed and predicting no change gives 0.44. That supports a large change's direction, and not its size. The other quantities are unchecked. No measured shift was compared for P. No measured shift was compared for Zr.", "limits": "There is no silicon channel, gate metal or fixed charge, and the layer was put at the interface by hand. The potentials have no explicit long-range electrostatics. PET-MAD's energies favour large dipoles more than r²SCAN's do, so it probably exaggerates differences between layers. The slab's free faces can set its gap. The melt's height is fixed by an assumed volume for each oxide, which the added thickness mostly repeats.", "note": "This is one small glass. Its step scatters from glass to glass by 0.6 to 1.2 V, depending on the layer, so only the mean of many is a prediction. A state's shares are as the DFT code divides it among the atoms, and another division would give other shares.", "zero_of_the_shifts": "The blank only adds HfO₂ to HfO₂, which should shift nothing, yet its vacuum step lies 0.26 ± 0.05 V from that of the stack with no layer, for an unknown cause. So the zero of these shifts is unsure by about that much, and those from the blank were mostly more negative than the measured ones.", "threshold_shift_of_all_cells_V": {"mean": -0.471, "standard_error": 0.108, "cells": 128, "mean_from_the_stack_with_no_layer": -0.206}, "r2SCAN": {"vacuum_step_hafnia_less_silica_eV": -1.831, "slab_gap_eV": 3.684, "highest_filled_state_shares": {"O": 0.96, "Si": 0.01, "Hf": 0.02, "P": 0.0, "Zr": 0.01}, "lowest_empty_state_shares": {"O": 0.38, "Si": 0.0, "Hf": 0.61, "P": 0.0, "Zr": 0.0}, "threshold_shift_V": 0.442, "largest_force_left_eV_per_angstrom": 0.114, "dopants": {"P": {"effective_coordination_number": 3.97, "oxygen_bond_angstrom": 1.535, "share_of_its_oxygens_on_Si": 0.08, "share_of_its_oxygens_on_Hf": 0.83}, "Zr": {"effective_coordination_number": 5.24, "oxygen_bond_angstrom": 2.066, "share_of_its_oxygens_on_Si": 0.17, "share_of_its_oxygens_on_Hf": 0.67}}, "Si_O_Si_bridges": 45, "oxygens_on_one_Si": 6, "O_O_bonds": 0}, "structure_from_the_learned_potentials": {"cell_angstrom": [10.5, 10.5, 30.0], "elements": "O O O Si O O Si Si O O O O O O Si O O Si Si O O O Si O O Si Si Si Si O O O Si Si O O O O O O O O O Si O Si O O O O O O Si Si Si O Si O Si O Si O O Si O Si Si O O O O O O O Hf O O O Hf O O O Hf O O O O Hf Hf Hf O Hf Hf Hf O Hf Hf O Hf O Hf Hf O O O Hf Hf O O O O O Hf O O O Hf O O O Hf Hf O Hf O Hf Hf O O O O O O O O O Hf O O O O O O O O O O O P Zr O O O O O O O O O O O O O P O P P Zr O P P", "tags": "001010111011001110000110000011110101011110001100110011000111111100001100212122211211121222112121112111212212211112122212222121111112221122221212111111111111111111111111111", "positions_angstrom": [[1.993, 1.491, 8.838], [4.124, 2.274, 7.441], [2.366, 8.171, 12.247], [9.264, 4.665, 5.917], [8.922, 8.739, 9.917], [5.684, 2.677, 5.41], [5.039, 8.896, 9.003], [4.583, 4.236, 10.807], [6.162, 3.895, 11.29], [8.797, 4.752, 7.471], [7.648, 8.917, 12.259], [0.502, 5.739, 9.607], [2.145, 7.383, 7.901], [10.11, 0.345, 8.593], [5.993, 6.259, 9.417], [10.312, 9.213, 12.174], [3.759, 3.326, 9.7], [0.971, 0.713, 7.83], [4.201, 2.12, 5.835], [4.209, 0.537, 5.473], [8.827, 8.846, 5.926], [3.616, 10.338, 11.493], [8.757, 10.197, 9.164], [0.707, 1.694, 6.548], [6.186, 9.282, 5.906], [2.077, 8.446, 6.668], [9.853, 7.606, 6.236], [4.667, 9.713, 6.294], [8.547, 2.445, 14.342], [5.043, 8.219, 12.222], [1.676, 3.235, 13.837], [6.744, 5.004, 8.756], [0.854, 7.152, 8.866], [2.201, 3.499, 12.362], [7.365, 2.613, 7.54], [4.631, 5.685, 10.083], [4.688, 10.034, 7.882], [5.632, 7.487, 8.389], [0.3, 6.603, 12.069], [1.006, 8.228, 10.061], [7.127, 1.759, 14.767], [10.065, 7.369, 7.862], [2.804, 2.816, 5.262], [7.881, 3.848, 8.458], [3.75, 8.441, 9.897], [7.843, 3.741, 11.389], [1.689, 9.894, 7.273], [1.978, 3.761, 7.539], [8.91, 5.015, 11.344], [6.801, 6.926, 10.674], [3.549, 8.567, 5.993], [7.71, 10.076, 7.93], [3.675, 8.709, 11.492], [10.498, 5.315, 11.117], [2.926, 2.761, 8.408], [8.186, 3.61, 5.244], [1.425, 3.113, 6.154], [6.099, 9.404, 10.142], [8.907, 9.479, 11.405], [8.574, 0.427, 10.669], [6.429, 8.343, 11.366], [2.696, 2.01, 11.806], [8.244, 3.007, 12.787], [0.857, 8.06, 11.667], [9.304, 6.249, 5.5], [7.235, 2.443, 5.918], [7.643, 9.903, 6.319], [7.726, 0.898, 5.627], [8.248, 3.158, 9.88], [3.585, 4.341, 12.101], [0.268, 4.088, 5.583], [0.856, 7.983, 5.685], [8.215, 4.878, 24.704], [10.379, 5.131, 17.659], [1.671, 3.125, 24.328], [7.12, 7.69, 15.092], [8.213, 1.378, 24.7], [0.199, 10.126, 22.943], [9.586, 8.375, 23.229], [4.007, 1.602, 21.008], [9.443, 1.079, 17.695], [0.197, 3.127, 22.941], [5.342, 1.193, 15.29], [6.976, 8.162, 20.952], [9.206, 4.929, 21.126], [2.922, 10.133, 22.745], [5.141, 10.086, 20.101], [1.671, 10.126, 24.33], [1.672, 6.624, 24.324], [6.922, 6.625, 24.332], [3.406, 3.013, 18.917], [7.885, 3.33, 20.59], [4.338, 8.378, 23.226], [3.319, 3.2, 16.897], [2.966, 8.378, 24.696], [6.972, 10.087, 20.895], [8.307, 6.746, 20.572], [9.922, 7.931, 21.104], [6.918, 3.125, 24.329], [1.573, 1.122, 20.948], [5.159, 1.625, 19.152], [2.324, 3.118, 20.593], [0.523, 1.376, 24.756], [4.517, 7.401, 15.292], [2.966, 4.875, 24.694], [9.585, 1.376, 23.229], [9.872, 3.262, 17.343], [5.774, 8.379, 24.756], [5.447, 3.124, 22.938], [4.844, 5.968, 18.993], [5.081, 2.135, 17.11], [4.188, 4.875, 16.493], [3.039, 10.23, 20.512], [2.924, 6.627, 22.74], [1.358, 9.893, 18.954], [5.45, 6.627, 22.942], [4.333, 1.375, 23.229], [0.524, 4.878, 24.754], [3.428, 1.931, 15.352], [8.173, 10.126, 22.745], [6.921, 10.126, 24.328], [9.583, 4.876, 23.229], [8.216, 8.376, 24.702], [4.014, 6.683, 17.188], [0.525, 8.373, 24.755], [1.321, 6.903, 20.944], [8.243, 7.563, 16.873], [6.681, 5.299, 20.715], [5.95, 7.844, 17.174], [9.291, 1.624, 21.139], [4.277, 4.654, 21.043], [8.172, 6.626, 22.746], [0.2, 6.625, 22.934], [5.773, 4.876, 24.753], [8.54, 3.284, 18.802], [1.635, 4.981, 20.819], [4.336, 4.876, 23.224], [5.772, 1.375, 24.755], [2.919, 3.121, 22.741], [2.964, 1.377, 24.704], [6.717, 1.612, 20.578], [8.169, 3.129, 22.744], [2.761, 8.3, 20.855], [5.452, 10.127, 22.936], [0.958, 4.06, 11.486], [5.875, 3.615, 19.358], [2.013, 6.182, 16.964], [9.862, 1.464, 14.348], [3.344, 0.857, 12.613], [1.308, 1.552, 14.93], [3.038, 8.565, 17.575], [2.292, 0.307, 13.565], [8.369, 9.502, 16.982], [0.817, 7.024, 18.976], [5.548, 9.697, 15.42], [1.261, 2.811, 16.569], [8.158, 6.763, 18.59], [3.43, 0.369, 18.417], [10.259, 7.355, 16.687], [6.846, 0.708, 17.958], [8.92, 3.471, 15.581], [1.727, 10.477, 16.487], [0.683, 2.728, 19.189], [0.646, 6.443, 17.576], [4.68, 1.183, 13.262], [8.234, 0.147, 17.981], [5.351, 4.932, 19.986], [10.492, 0.997, 19.719], [8.543, 10.124, 19.429], [2.369, 9.921, 17.728], [5.769, 8.197, 15.643]]}, "structure_after_r2SCAN": {"cell_angstrom": [10.5, 10.5, 30.0], "elements": "O O O Si O O Si Si O O O O O O Si O O Si Si O O O Si O O Si Si Si Si O O O Si Si O O O O O O O O O Si O Si O O O O O O Si Si Si O Si O Si O Si O O Si O Si Si O O O O O O O Hf O O O Hf O O O Hf O O O O Hf Hf Hf O Hf Hf Hf O Hf Hf O Hf O Hf Hf O O O Hf Hf O O O O O Hf O O O Hf O O O Hf Hf O Hf O Hf Hf O O O O O O O O O Hf O O O O O O O O O O O P Zr O O O O O O O O O O O O O P O P P Zr O P P", "tags": "001010111011001110000110000011110101011110001100110011000111111100001100212122211211121222112121112111212212211112122212222121111112221122221212111111111111111111111111111", "positions_angstrom": [[1.993, 1.491, 8.838], [4.124, 2.274, 7.441], [2.316, 8.253, 12.265], [9.264, 4.665, 5.917], [8.903, 8.732, 9.91], [5.684, 2.677, 5.41], [5.009, 8.938, 9.036], [4.473, 4.316, 10.765], [6.043, 4.008, 11.233], [8.797, 4.752, 7.471], [7.627, 8.908, 12.254], [0.473, 5.753, 9.597], [2.145, 7.383, 7.901], [10.11, 0.345, 8.593], [5.944, 6.278, 9.396], [10.276, 9.255, 12.154], [3.724, 3.332, 9.697], [0.971, 0.713, 7.83], [4.201, 2.12, 5.835], [4.209, 0.537, 5.473], [8.827, 8.846, 5.926], [3.6, 10.461, 11.7], [8.756, 10.195, 9.157], [0.707, 1.694, 6.548], [6.186, 9.282, 5.906], [2.077, 8.446, 6.668], [9.853, 7.606, 6.236], [4.667, 9.713, 6.294], [8.171, 2.698, 14.317], [4.999, 8.291, 12.249], [1.566, 3.412, 13.814], [6.742, 5.039, 8.745], [0.854, 7.152, 8.866], [2.058, 3.604, 12.315], [7.365, 2.613, 7.54], [4.536, 5.732, 9.988], [4.688, 10.034, 7.882], [5.575, 7.53, 8.405], [0.242, 6.65, 12.044], [0.994, 8.238, 10.053], [6.751, 2.058, 14.787], [10.065, 7.369, 7.862], [2.804, 2.816, 5.262], [7.881, 3.848, 8.458], [3.7, 8.612, 9.954], [7.707, 3.875, 11.336], [1.689, 9.894, 7.273], [1.978, 3.761, 7.539], [8.794, 5.132, 11.274], [6.702, 6.932, 10.693], [3.549, 8.567, 5.993], [7.71, 10.076, 7.93], [3.632, 8.837, 11.557], [10.392, 5.381, 11.085], [2.926, 2.761, 8.408], [8.186, 3.61, 5.244], [1.425, 3.113, 6.154], [6.089, 9.429, 10.16], [8.868, 9.486, 11.389], [8.548, 0.429, 10.651], [6.38, 8.361, 11.383], [2.483, 2.095, 11.762], [8.004, 3.175, 12.75], [0.825, 8.105, 11.658], [9.304, 6.249, 5.5], [7.235, 2.443, 5.918], [7.643, 9.903, 6.319], [7.726, 0.898, 5.627], [8.183, 3.189, 9.901], [3.439, 4.44, 12.028], [0.268, 4.088, 5.583], [0.856, 7.983, 5.685], [7.497, 5.345, 24.556], [9.789, 5.529, 17.557], [0.953, 3.592, 24.18], [6.556, 8.008, 14.92], [7.495, 1.846, 24.552], [-0.519, 10.593, 22.795], [8.868, 8.842, 23.081], [3.322, 2.076, 20.869], [8.8, 1.473, 17.552], [-0.521, 3.594, 22.793], [4.98, 1.544, 15.437], [6.3, 8.616, 20.784], [8.517, 5.394, 20.981], [2.204, 10.6, 22.597], [4.452, 10.548, 19.963], [0.954, 10.593, 24.182], [0.954, 7.092, 24.176], [6.204, 7.093, 24.184], [2.752, 3.485, 18.76], [7.231, 3.792, 20.401], [3.62, 8.845, 23.078], [2.758, 3.615, 16.744], [2.248, 8.845, 24.548], [6.269, 10.528, 20.759], [7.638, 7.212, 20.413], [9.25, 8.395, 20.952], [6.2, 3.592, 24.181], [0.892, 1.565, 20.817], [4.5, 2.098, 19.025], [1.649, 3.561, 20.433], [-0.195, 1.844, 24.608], [3.938, 7.827, 15.122], [2.248, 5.342, 24.546], [8.867, 1.843, 23.081], [9.36, 3.641, 17.223], [5.056, 8.847, 24.609], [4.73, 3.592, 22.79], [4.172, 6.393, 18.838], [4.616, 2.754, 17.082], [3.616, 5.296, 16.27], [2.369, 10.673, 20.379], [2.206, 7.095, 22.592], [0.756, 10.295, 18.866], [4.732, 7.095, 22.794], [3.615, 1.842, 23.081], [-0.193, 5.346, 24.606], [2.958, 2.027, 15.534], [7.455, 10.593, 22.597], [6.203, 10.593, 24.18], [8.866, 5.344, 23.081], [7.498, 8.843, 24.554], [3.428, 7.068, 17.004], [-0.193, 8.84, 24.607], [0.663, 7.342, 20.822], [7.705, 7.894, 16.674], [5.998, 5.817, 20.586], [5.403, 8.155, 17.012], [8.623, 2.087, 20.985], [3.584, 5.144, 20.909], [7.454, 7.093, 22.598], [-0.518, 7.092, 22.787], [5.055, 5.343, 24.605], [7.934, 3.708, 18.643], [0.934, 5.417, 20.683], [3.619, 5.343, 23.076], [5.054, 1.842, 24.607], [2.201, 3.589, 22.593], [2.246, 1.845, 24.556], [6.086, 2.037, 20.35], [7.452, 3.597, 22.596], [2.119, 8.752, 20.765], [4.734, 10.594, 22.788], [0.784, 4.089, 11.455], [5.224, 4.073, 19.316], [1.439, 6.539, 16.882], [9.472, 1.713, 14.379], [3.114, 1.031, 12.696], [0.931, 1.758, 14.873], [2.464, 8.96, 17.5], [2.0, 0.486, 13.572], [7.836, 9.828, 16.854], [0.214, 7.458, 18.845], [5.078, 10.047, 15.33], [0.732, 3.154, 16.436], [7.584, 7.202, 18.433], [2.786, 0.823, 18.243], [9.723, 7.738, 16.531], [6.186, 1.019, 17.637], [8.488, 3.845, 15.444], [1.034, 10.743, 16.395], [0.047, 3.109, 19.035], [0.067, 6.835, 17.461], [4.336, 1.562, 13.424], [7.602, 0.515, 17.788], [4.682, 5.409, 19.875], [9.815, 1.392, 19.594], [7.832, 10.572, 19.275], [1.76, 10.294, 17.632], [5.228, 8.541, 15.494]]}, "run_times": ["melt and quench of 2 cells with the learned potential PET-MAD, 64 runs (171 atoms): 2,041 to 5,690 s each on 4 vCPUs (AMD EPYC, Intel Xeon).", "r²SCAN relaxation, 128 runs (171 atoms): 149 to 889 s each on 16 vCPUs (AMD EPYC, Intel Xeon).", "HSE06 single point, 4 runs (171 atoms): 454 to 640 s each on 16 vCPUs (AMD EPYC, Intel Xeon)."]}